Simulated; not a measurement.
{"formula": "Mg2ScCl6", "space_group": "P-1", "property": "refractive index and optical absorption", "method": {"name": "r²SCAN+rVV10 by independent particles, moved to HSE06's gap, without excitons, local fields, phonons or spin–orbit coupling", "program": "dft", "known_error": "We have no test on magnets, and in our tests on 54 other crystals with direct gaps over 1.2 eV, it missed the refractive index measured below the gap by 3% on average."}, "notes": ["In a magnet one shift for all transitions is crude, and those within an ion's own shell, which colour many such crystals, are missing. Local fields would lower the index and the absorption most for light polarised perpendicular to its layers. In our tests on four layered semiconductors, that index less the one within the layers was 0.2 to 0.6 too high, so a large birefringence may be half the real one, and a small one many times too small or of the wrong sign.", "The onsets share the error of HSE06's gap. We have no test on such magnets, and in our tests on 44 magnetic insulators of 3d metals HSE06 missed the measured gap by 0.7 eV on average.", "Coordinates of k are in the reciprocal axes of the conventional cell.", "The remaining notes are on the crystal's structure and ground state.", "Without a U, the gap in r²SCAN+rVV10 of a compound with moments on an open d shell can be several times too narrow.", "r²SCAN+rVV10 can choose the wrong magnetic order, or give one to a crystal that really has none."], "caution": "The crystal's structure or ground state is in some doubt; see the notes after the results.", "structure": {"cell": {"a": 7.046, "b": 7.14, "c": 8.611, "alpha": 89.58, "beta": 77.06, "gamma": 74.82}, "sites": [["Mg", "2i", 0.1567, 0.0875, 0.3391], ["Mg", "2i", 0.1653, 0.5825, 0.3299], ["Sc", "2i", 0.4987, 0.7874, 0.0002], ["Cl", "2i", 0.0987, 0.1004, 0.636], ["Cl", "2i", 0.1018, 0.5955, 0.6319], ["Cl", "2i", 0.1913, 0.0817, 0.0432], ["Cl", "2i", 0.24, 0.5658, 0.0328], ["Cl", "2i", 0.4219, 0.7721, 0.3092], ["Cl", "2i", 0.4238, 0.2632, 0.3089]], "relaxed_in": "r²SCAN+rVV10", "starting_structure": "a calculated one from the Alexandria database"}, "values": {"refractive_index_at_long_wavelengths": 1.9, "electronic_permittivity": 3.64, "refractive_index_at_589_nm": 1.2, "refractive_index_at_589_nm_by_polarisation": {"along b": 0.01, "at 34° from a": 1.76, "at 44° from c": 1.82}, "birefringence_at_long_wavelengths": 0.411, "birefringence_at_589_nm": 1.811, "abbe_number": null, "onset_of_direct_absorption_at_1_per_μm_eV": 1.76, "onset_above_band_gap_eV": 0.17, "onset_of_direct_absorption_at_10_per_μm_eV": 1.81, "direct_absorption_at_589_nm_per_μm": null, "efficiency_of_an_ideal_solar_cell_0.5_μm_thick_by_direct_absorption_percent": 18.5}, "ground_state": {"method": "r²SCAN+rVV10", "program": "dft", "energy_above_hull_meV_per_atom": 25, "magnetic_order": "ferromagnetic", "kind_of_order_is_decided_in_this_method": false}, "notes_on_the_results": {"notes": ["Every transition is moved up by 0.65 eV, which makes the least direct gap 1.65 eV, as in HSE06. The band gap in HSE06 is 1.59 eV, and without phonons nothing is absorbed between the two.", "The transition across r²SCAN+rVV10's least direct gap, at a point near k = (0.25, −0.08, 0), is forbidden or nearly so: its Kane energy 2|p|²/m is under 0.01 eV. No transition at that point up to 3.0 eV higher has a mean Kane energy of 1 eV.", "Some polarisation reaches 1 per μm at 1.68 eV, but from 3.15 to 3.46 eV none does, and only at 3.97 eV do they all. The first polarisation lies at 46° from c and the last at 11° from c, 57° apart. In between, the strongest absorption falls back to 0.00 per μm, at 2.10 eV.", "Up to 9 eV, the mean ε₂, smoothed by 0.1 eV, has peaks of 3.2 at 1.9 eV, 2.0 at 2.8 eV, 0.38 at 3.8 eV and 0.27 at 4.5 eV.", "Light of 589 nm lies above the direct gap, so the index there is the real part of a complex one, which we haven't tested and which can change fast with the wavelength. The mean index doesn't rise from 656 nm to 486, where it is 2.00 and 1.95, so it has no Abbe number.", "The mean indices, the absorption, its onsets and the efficiency are from n and k averaged over the three principal polarisations, whose permittivities are the eigenvalues of the complex tensor. The electronic permittivity is the mean of those eigenvalues in the static limit, and so needn't be the mean index squared. At 589 nm the three polarisations have indices of 0.01, 1.76 and 1.82, and coefficients 4πk/λ of 16, 0.01 and under 0.01 per μm. The onsets that are given for single polarisations are for linear ones, which needn't be these. Where the polarisations differ much, a real film or powder can be far from their mean, depending on its grains' size and orientation. For the first polarisation, ε₁ is negative, and a flat face would reflect 97% of the light, so the coefficient says how fast light dies away inside the crystal, and not how much of a beam is absorbed. No mean absorption is given at that wavelength, since at least one polarisation both absorbs and has a negative ε₁, with a reflectance of over 90%, so its coefficient is no fair measure of its absorption. Strong transitions at lower photon energies push at least one polarisation's ε₁ near or below zero there. Local fields and those transitions' lifetimes would move and weaken that resonance, so the values at this wavelength are only rough.", "Sunlight (AM1.5G) offers 25.7 mA/cm² above the band gap of 1.59 eV, of which a film 500 nm thick on a mirror, with no reflection at its front, absorbs 15.6 by direct transitions. With only the radiative loss of a perfect absorber with that gap, a film's efficiency would be 18.5%.", "At photon energies where a polarisation has a negative ε₁ and an ε₂ under 0.05, it reflects light and hardly absorbs it, so its k counts as zero in the absorption, the onsets and the efficiency. That holds for a uniform film, and for these smeared lines, which have no far tails. Lines with tails could absorb much of that light, and so could a film of very fine grains, unless all three ε₁ are negative. Counting that k would raise the efficiency from 18.5 to 19.4%.", "The remaining notes are on the crystal's structure and ground state.", "The crystal's relaxation began in space group C2/m with 9 atoms in the primitive cell, and didn't keep that symmetry.", "The magnetic order is undecided, since the lowest states are too close to rank with confidence."]}, "run_times": {"this_property": ["HSE06 single point with band energies (18 atoms, 18 k-points, bands at 7 k-points, spin-polarised): 2.7 min on 16 vCPUs (Intel Xeon).", "r²SCAN+rVV10 single point with independent-particle optics (18 atoms, 120 k-points, 60-point k-mesh for the optics, 160 bands, k·p interpolation between the k-points, spin-polarised): 80 s on 16 vCPUs (Intel Xeon).", "r²SCAN+rVV10 single point with independent-particle optics (18 atoms, 120 k-points, 1 k-point for the optics, 37 empty bands, spin-polarised): 72 s on 16 vCPUs (Intel Xeon).", "Together these used 83 vCPU-minutes."]}}